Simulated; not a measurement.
{"formula": "LaY2As3", "space_group": "P-3m1", "property": "relaxed structure and formation energy", "method": {"name": "r²SCAN+rVV10", "program": "dft", "known_error": "On compounds with a large volume per atom in our tests, it missed measured formation enthalpies by 0.06 eV per atom and volumes by 1.7% on average. Its competing phases and elements may have used one too. Put on one zero, their energies agreed within 0.13 meV per atom in nine of ten, but about one magnetic run in fifty ended in another state."}, "notes": ["A learned potential took the relaxation's first steps, and DFT finished it. No distortion of lower symmetry was looked for, except any that an order of spins or orbitals brings, so the crystal may be unstable against one.", "The hull is built from a list of measured and predicted phases of these elements, in the same method. Most of those were relaxed by a learned potential and then loosely by DFT, which in a few left the potential's cell as it was.", "In our tests the cohesive energies of 22 transition metals missed by 0.4 eV per atom on average, and a compound carries its elements' errors in proportion.", "The states at the Fermi level are averaged over about 0.1 eV.", "A label such as As1 counts that element's sites, in the structure's order.", "Our list of phases has no other structure of this formula, so none was compared."], "structure": {"cell": {"a": 4.193, "c": 10.272}, "sites": [["La", "1a", 0, 0, 0], ["Y", "2d", "1/3", "2/3", 0.3397], ["As", "1b", 0, 0, 0.5], ["As", "2d", "1/3", "2/3", 0.8212]], "relaxed_in": "r²SCAN+rVV10", "before_relaxation": {"source": "a calculated one from the Open Quantum Materials Database", "space_group": "P-3m1", "cell": {"a": 4.204, "c": 10.292}, "sites": [["La", "1a", 0, 0, 0], ["Y", "2d", "1/3", "2/3", 0.3391], ["As", "1b", 0, 0, 0.5], ["As", "2d", "1/3", "2/3", 0.8223]]}}, "values": {"formation_energy_eV_per_atom": -1.819, "energy_above_hull_meV_per_atom": 13, "cohesive_energy_eV_per_atom": 5.5, "band_gap_eV": 0.0, "states_at_fermi_level_per_eV_per_atom": 0.07, "unenhanced_sommerfeld_coefficient_mJ_per_K2_per_mol_of_atoms": 0.17, "density_g_per_cm3": 5.75, "volume_Å3_per_atom": 26.06, "magnetic_order": "none", "dimensions_of_bonding": 3, "is_polar": false, "nearest_neighbours_Å": {"Y–As": 2.93, "La–As": 3.04}, "neighbours": {"La": "6 As at 3.04 Å [LaAs₆ octahedron]", "Y": "6 As at 2.93 Å [YAs₆ octahedron]", "As1": "6 Y at 2.93 Å", "As2": "3 Y at 2.93 Å and 3 La at 3.04 Å"}, "lowest_mixture_of_other_formulas": [{"formula": "YAs", "space_group": "Fm-3m", "share_of_atoms": 0.667, "formation_energy_eV_per_atom": -1.831, "structure_is_from": "the Materials Project"}, {"formula": "LaAs", "space_group": "Fm-3m", "share_of_atoms": 0.333, "formation_energy_eV_per_atom": -1.834, "structure_is_from": "the Materials Project"}], "energy_above_that_mixture_meV_per_atom": 13}, "notes_on_the_results": {"notes": ["Through its 6 As, La shares edges with 6 La and 6 Y, and corners with 6 Y. Through its 6 As, Y shares edges with 3 La and 9 Y, and corners with 3 La and 3 Y (Y–As–Y 180°).", "The formation energy is relative to double hcp La, hcp Y (ferromagnetic in r²SCAN+rVV10, unlike the real metal; the moments lower that metal by about 40 meV per Y atom) and grey As.", "The relaxed crystal is itself among the listed phases, one from OQMD.", "No lower state came from starting with parallel spins.", "It has no gap, as the valence and conduction bands overlap, by at least 0.37 eV."]}, "run_times": {"relaxation_and_ground_state": ["The learned potential PET-MAD, first guess at the structure, which DFT may not use (6 atoms): 10 s on 4 vCPUs (Intel Xeon).", "r²SCAN+rVV10 single point, 5 runs (6 atoms): from 7 s (72 k-points, spin-polarised) to 16 s (576 k-points) on 4 vCPUs (AMD EPYC), summing to 58 s.", "r²SCAN+rVV10 relaxation (6 atoms, 243 k-points, 5 steps): 8 s on 16 vCPUs (Intel Xeon).", "r²SCAN+rVV10 single point with band energies, 2 runs (6 atoms, 400 k-points): 7 s (bands at 449 k-points) and 9 s (bands at 192 k-points) on 16 vCPUs.", "r²SCAN+rVV10 single point with band energies (6 atoms, 400 k-points, bands at 8 k-points): 12 s on 4 vCPUs (AMD EPYC).", "Together these used 12 vCPU-minutes."]}}